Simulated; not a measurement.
{"formula": "CuTaF6", "space_group": "R-3", "property": "relaxed structure and formation energy", "method": {"name": "r²SCAN", "program": "dft", "known_error": "On oxides and halides in our tests, it missed measured formation enthalpies by 0.07 eV per atom and volumes by 1% on average. Its competing phases and elements may have used any of our builds. Put on one zero, their energies agreed within 0.13 meV per atom in nine of ten, but about one magnetic run in fifty ended in another state."}, "notes": ["A learned potential took the relaxation's first steps, and DFT finished it. No distortion of lower symmetry was looked for, except any that an order of spins or orbitals brings, so the crystal may be unstable against one.", "The values with spin–orbit coupling rest on a further run, with no atom moved. All the others leave it out.", "The hull is built from a list of measured and predicted phases of these elements, in the same method. Most of those were relaxed by a learned potential and then loosely by DFT, which in a few left the potential's cell as it was.", "In our tests the cohesive energies of 22 transition metals missed by 0.4 eV per atom on average, and a compound carries its elements' errors in proportion.", "The formation energy is relative to fcc Cu, bcc Ta and F₂ molecules.", "r²SCAN puts Cu's and Ag's filled d levels too high, so such a compound's gap is typically 1 to 2 eV too narrow, and can close."], "structure": {"cell": {"a": 5.181, "c": 14.445}, "sites": [["Cu", "3a", 0, 0, 0], ["Ta", "3b", 0, 0, 0.5], ["F", "18f", 0.0219, 0.3772, 0.2438]], "relaxed_in": "r²SCAN", "before_relaxation": {"source": "a calculated one from the Alexandria database", "space_group": "R-3", "cell": {"a": 5.335, "c": 14.626}, "sites": [["Cu", "3a", 0, 0, 0], ["Ta", "3b", 0, 0, 0.5], ["F", "18f", 0.0224, 0.3899, 0.2437]]}}, "values": {"formation_energy_eV_per_atom": -2.909, "energy_above_hull_meV_per_atom": 55, "cohesive_energy_eV_per_atom": 5.05, "band_gap_eV": 1.33, "gap_is_direct": false, "least_direct_gap_eV": 1.4, "density_g_per_cm3": 5.32, "volume_Å3_per_atom": 13.99, "magnetic_order": "none", "formation_energy_with_spin_orbit_eV_per_atom": -2.907, "band_gap_with_spin_orbit_eV": 1.24, "least_direct_gap_with_spin_orbit_eV": 1.26, "dimensions_of_bonding": 3, "is_polar": false, "nearest_neighbours_Å": {"Ta–F": 1.92, "Cu–F": 2.17}, "neighbours": {"Cu": "6 F at 2.17 Å [CuF₆ octahedron]", "Ta": "6 F at 1.92 Å [TaF₆ octahedron]", "F": "1 Ta at 1.92 Å and 1 Cu at 2.17 Å (Ta–F–Cu 140°)"}, "shortest_distances_of_other_pairs_Å": {"Cu–Ta": 3.84}, "lowest_mixture_of_other_formulas": [{"formula": "CuTa2F12", "space_group": "P-1", "share_of_atoms": 0.938, "formation_energy_eV_per_atom": -3.162, "structure_is_by_analogy": true}, {"formula": "Cu", "share_of_atoms": 0.062}], "energy_above_that_mixture_meV_per_atom": 55}, "notes_on_the_results": {"notes": ["Through its 6 F, Cu shares corners with 6 Ta. Through its 6 F, Ta shares corners with 6 Cu.", "Another structure of this formula, one built by analogy with a form of AgTaF₆, in space group P4_2/mcm, lies 29 meV per atom above the crystal.", "No moments survive from a start with parallel spins.", "The band gap is indirect, from the zone-boundary point k = (0.5, 0, 0.5) to the zone-boundary point k = (0, 0.5, 1). The least direct gap lies at the zone-boundary point k = (0.5, 0, 0.5). Here k is in the reciprocal axes of the conventional cell."]}, "run_times": {"relaxation_and_ground_state": ["The learned potential PET-MAD, first guess at the structure, which DFT may not use (8 atoms): 11 s on 4 vCPUs (Intel Xeon).", "r²SCAN single point, 3 runs (8 atoms): from 5 s (4×4×4 k-mesh) to 10 s (98 k-points, spin-polarised) on 4 vCPUs (AMD EPYC), summing to 23 s.", "r²SCAN relaxation (8 atoms, 98 k-points, 8 steps): 8 s on 4 vCPUs (AMD EPYC).", "r²SCAN single point with band energies, 2 runs (8 atoms, 98 k-points): 9 s (bands at 92 k-points) and 9 s (bands at 64 k-points) on 4 vCPUs (AMD EPYC).", "r²SCAN+SOC single point with band energies (8 atoms, 4×4×4 k-mesh, bands at 9 k-points): 9 s on 4 vCPUs (AMD EPYC).", "Together these used 4.6 vCPU-minutes."]}}